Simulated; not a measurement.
{"formula": "CaTi2S4", "space_group": "P-1", "property": "magnetic ground state among collinear orders", "method": {"name": "r²SCAN", "program": "dft", "known_error": "On metals with no moment on V to Ni or in an f shell in our tests, it told rightly whether a magnet has a net moment or is an antiferromagnet in 4 of 7, gave moments to 7 of 18 that have no magnetic order, and made weak magnets' moments several times too large. Its competing phases and elements may have used any of our builds. Put on one zero, their energies agreed within 0.13 meV per atom in nine of ten, but about one magnetic run in fifty ended in another state."}, "notes": ["The moments are spins alone, and a site's is that within a sphere whose radius is about 0.4 of its atom's shortest bond.", "A label such as Ti1 counts that element's sites, in the structure's order.", "Without a U, r²SCAN can turn an insulating sulfide or selenide with moments into a metal, as r²SCAN did GaV₄S₈ in our tests, though most such metals had no gap in HSE06 either.", "r²SCAN can give a metal moments that are too large, or that the real one lacks, and can choose the wrong order."], "caution": "Some of these results are doubtful; see the notes after them.", "structure": {"cell": {"a": 6.846, "b": 7.029, "c": 7.046, "alpha": 61.54, "beta": 74.97, "gamma": 75.31}, "sites": [["Ca", "1a", 0, 0, 0], ["Ca", "1g", 0, 0.5, 0.5], ["Ti", "2i", 0.496, 0.2584, 0.754], ["Ti", "2i", 0.4993, 0.2665, 0.2439], ["S", "2i", 0.2749, 0.619, 0.1158], ["S", "2i", 0.2845, 0.6231, 0.616], ["S", "2i", 0.2858, 0.1175, 0.6185], ["S", "2i", 0.2901, 0.1198, 0.1203]], "relaxed_in": "r²SCAN", "starting_structure": "a calculated one from the Materials Project"}, "values": {"magnetic_order": "antiferromagnetic", "kind_of_order_is_decided_in_this_method": true, "net_moment_μB_per_formula_unit": 0.0, "site_moments_μB": {"Ti1": [0.6, -0.6], "Ti2": [0.7, -0.7]}, "list_of_orders": [{"order": "spins opposed in none of the Ti–Ti pairs at 3.52 Å and all at 6.84 Å", "energy_meV_per_magnetic_atom": -1.5}, {"order": "spins opposed in none of the Ti–Ti pairs at 3.52 Å and half at 6.84 Å", "energy_meV_per_magnetic_atom": -0.5}, {"order": "parallel spins", "energy_meV_per_magnetic_atom": 0}, {"order": "the ground state's order (spins opposed in 1/4 of the Ti–Ti pairs at 3.52 Å and 5/6 at 6.84 Å)", "energy_meV_per_magnetic_atom": 8.3}, {"order": "spins opposed in all of the Ti–Ti pairs at 3.52 Å and 2/3 at 6.84 Å (0.4 μB on Ti)", "energy_meV_per_magnetic_atom": 46}]}, "ground_state": {"method": "r²SCAN", "program": "dft", "energy_above_hull_meV_per_atom": 52}, "notes_on_the_results": {"notes": ["By their coarse meshes of k-points, the list's energies can be several meV off.", "The crystal's relaxation began in space group P2/m with 7 atoms in the primitive cell, and didn't keep that symmetry.", "Spins are parallel out to 3.57 Å, and opposed in all of the Ti1–Ti1 pairs at 3.63 Å and in all of the Ti1–Ti2 pairs at 3.67 Å. The spins form (110) layers 2.3 to 2.5 Å apart, two up and two down.", "This is the lowest state found from 15 collinear starts. The list's distances and energies, per Ti, are from rougher runs with fewer k-points, on the structure relaxed from parallel spins. With the two compared states relaxed and with the full k-points, this state lies 10.7 meV per Ti below parallel spins. The order that is lowest in the list ends 8.7 meV per Ti above this one. The list leaves out further states, from +14.3 up.", "This order ends lower than in the list, after a relaxation that shifts atoms by up to 0.10 Å."]}}